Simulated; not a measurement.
{"formula": "Tl2TmYS4", "space_group": "P2/m", "property": "Bader charges", "method": {"name": "r²SCAN+rVV10, with Bader's analysis of the density", "program": "our DFT code", "known_error": "In our tests on ten compounds of lanthanides with 4f in the core, our DFT code's charge on the lanthanide was 0.03 to 0.08 e higher than VASP's, and no other element's differed by more."}, "notes": ["A Bader charge is not an oxidation state: in a salt it's usually smaller, and in an alloy it also counts how the atoms share the space.", "Our own script averages the atoms' charges, and gives any maximum of the density on a bond between two like atoms of a non-metal or metalloid to those atoms.", "The values leave out spin–orbit coupling.", "The remaining notes are on the crystal's structure and ground state.", "Tm is calculated as trivalent, with its 4f electrons held in the core, so their moment and levels are left out. Its PAW file is pslibrary's, regenerated with an added f projector that was set by agreement with VASP.", "Tm's empty 4f level may really lie below the conduction band, and narrow the gap.", "The gap in r²SCAN+rVV10 is typically 20 to 30% too narrow, by our tests.", "With spin–orbit coupling a gap in r²SCAN+rVV10 is usually too narrow, so it needn't be nearer the real one than the gap without.", "The ground state's values with spin–orbit coupling are our DFT code's without it, plus the changes that VASP finds in r²SCAN, since our DFT code can't add it with our PAW files that hold 4f electrons in the core."], "caution": "The crystal's structure or ground state is in some doubt; see the notes after the results.", "structure": {"cell": {"a": 6.86, "b": 3.959, "c": 7.803, "beta": 107.03}, "sites": [["Tl", "1a", 0, 0, 0], ["Tl", "1e", 0.5, 0.5, 0], ["Tm", "1f", 0, 0.5, 0.5], ["Y", "1g", 0.5, 0, 0.5], ["S", "2m", 0.2289, 0, 0.6977], ["S", "2n", 0.2632, 0.5, 0.3007]], "relaxed_in": "r²SCAN+rVV10", "starting_structure": "a calculated one from the Alexandria database"}, "values": {"mean_charges_e": {"Tl": 0.62, "Tm": 1.97, "Y": 2.02, "S": -1.3}, "mean_basin_volumes_Å3": {"Tl": 29.1, "Tm": 14.4, "Y": 14.4, "S": 28.9}}, "ground_state": {"method": "r²SCAN+rVV10", "program": "our DFT code", "energy_above_hull_meV_per_atom": 1, "magnetic_order_without_4f_moments": "none"}, "notes_on_the_results": {"notes": ["The remaining notes are on the crystal's structure and ground state.", "The ground state's band edges weren't searched for again with spin–orbit coupling, so its gap with that may be too wide."]}, "run_times": {"this_property": ["Our DFT code, r²SCAN+rVV10 single point with Bader charges (8 atoms, 200 k-points): 43 s on 4 vCPUs (Intel Xeon)."]}}